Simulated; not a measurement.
{"formula": "Tl2Pb2O3", "space_group": "C2/c", "property": "relaxed structure and formation energy", "method": {"name": "r²SCAN", "program": "dft", "known_error": "On oxides and halides in our tests, it missed measured formation enthalpies by 0.07 eV per atom and volumes by 1% on average. Its competing phases and elements may have used any of our builds. Put on one zero, their energies agreed within 0.13 meV per atom in nine of ten, but about one magnetic run in fifty ended in another state."}, "notes": ["The values with spin–orbit coupling rest on a further run, with no atom moved. All the others leave it out. In our tests on four compounds of Pb, formation energies lay 0.12 eV per atom below measured enthalpies on average without the coupling, and 0.03 below with it.", "The hull is built from a list of measured and predicted phases of these elements, in the same method. Most of those were relaxed by a learned potential and then loosely by DFT, which in a few left the potential's cell as it was.", "Without spin–orbit coupling, which lowers free atoms of Tl, Pb, Bi and Po, the cohesive energy is too high.", "A label such as O1 counts that element's sites, in the structure's order.", "The formation energy is relative to hcp Tl, fcc Pb and O₂ molecules.", "The gap in r²SCAN is typically 20 to 30% too narrow, by our tests."], "caution": "Some of these results are doubtful; see the notes after them.", "structure": {"cell": {"a": 13.201, "b": 8.156, "c": 5.923, "beta": 95.74}, "sites": [["Tl", "8f", 0.134, 0.1327, -0.0457], ["Pb", "8f", 0.1162, 0.3801, 0.4683], ["O", "4e", 0, 0.52, 0.25], ["O", "8f", 0.1925, 0.397, 0.1081]], "relaxed_in": "r²SCAN", "before_relaxation": {"source": "a calculated one from the Open Quantum Materials Database", "space_group": "C2/c", "cell": {"a": 12.879, "b": 7.757, "c": 6.06, "beta": 101.32}, "sites": [["Tl", "8f", 0.1385, 0.1157, 0.0241], ["Pb", "8f", 0.1174, 0.3689, 0.4969], ["O", "4e", 0, 0.5322, 0.25], ["O", "8f", 0.2168, 0.4183, 0.1768]]}}, "values": {"formation_energy_eV_per_atom": -0.974, "energy_above_hull_meV_per_atom": 24, "cohesive_energy_eV_per_atom": 3.59, "band_gap_eV": 1.57, "gap_is_direct": false, "least_direct_gap_eV": 1.76, "density_g_per_cm3": 9.12, "volume_Å3_per_atom": 22.66, "magnetic_order": "none", "formation_energy_with_spin_orbit_eV_per_atom": -0.876, "band_gap_with_spin_orbit_eV": 1.5, "least_direct_gap_with_spin_orbit_eV": 1.72, "dimensions_of_bonding": 3, "is_polar": false, "nearest_neighbours_Å": {"Pb–O": 2.2, "Tl–O": 2.37}, "neighbours": {"Tl": "2 O at 2.37 and 2.44 Å (83° apart) [1 more O at 3.49 Å]", "Pb": "4 O at 2.20 to 2.51 Å [PbO₄, all to one side, with angles of 77 to 153°]", "O1": "4 Pb (2 at 2.22 and 2 at 2.51 Å, the nearest two 118° apart)", "O2": "2 Pb at 2.20 and 2.45 Å and 2 Tl at 2.37 and 2.44 Å"}, "shortest_distances_of_other_pairs_Å": {"Tl–Pb": 3.5, "Pb–Pb": 3.55, "Tl–Tl": 3.61}, "lowest_mixture_of_other_formulas": [{"formula": "PbO", "space_group": "P4/nmm", "share_of_atoms": 0.571, "formation_energy_eV_per_atom": -1.248, "structure_is_from": "the Materials Project"}, {"formula": "Tl2O", "space_group": "R-3m", "share_of_atoms": 0.429, "formation_energy_eV_per_atom": -0.664, "structure_is_from": "the Materials Project"}], "energy_above_that_mixture_meV_per_atom": 24}, "notes_on_the_results": {"notes": ["DFT reaches this structure both by itself and after a learned potential has taken the relaxation's first steps. No distortion of lower symmetry was looked for, except any that an order of spins or orbitals brings, so the crystal may be unstable against one.", "The crystal's relaxation moved far from the starting structure.", "Through its 4 O, Pb shares edges with 3 Pb, and corners with 2 Pb (Pb–O–Pb 118 to 142°). That count leaves out Tl.", "Another structure of this formula, one from OQMD in space group C2/c too, lies 5 meV per atom above the crystal, which counts as a tie, and its volume is about 5% smaller.", "No moments survive from a start with parallel spins.", "The band gap is indirect, from the zone-boundary point k = (1, 0, 0) to Γ. The least direct gap lies at the zone-boundary point k = (1, 0, 0). Here k is in the reciprocal axes of the conventional cell."]}, "run_times": {"relaxation_and_ground_state": ["The learned potential PET-MAD, first guess at the structure, which DFT may not use (14 atoms): 20 s on 4 vCPUs (AMD EPYC).", "r²SCAN single point, 3 runs (14 atoms): from 11 s (24 k-points) to 14 s (30 k-points, spin-polarised) on 4 vCPUs (Intel Xeon), summing to 39 s.", "r²SCAN single point (14 atoms, 147 k-points): 9 s on 16 vCPUs (AMD EPYC).", "r²SCAN relaxation (14 atoms, 30 k-points, 8 steps): 9 s on 16 vCPUs (AMD EPYC).", "r²SCAN relaxation, 2 runs (14 atoms, 30 k-points): 17 s (5 steps) and 46 s (13 steps) on 4 vCPUs (Intel Xeon).", "r²SCAN single point with band energies (14 atoms, 30 k-points, bands at 79 k-points): 6 s on 16 vCPUs (AMD EPYC).", "r²SCAN single point with band energies (14 atoms, 30 k-points, bands at 20 k-points): 18 s on 4 vCPUs (Intel Xeon).", "r²SCAN+SOC single point with band energies (14 atoms, 24 k-points, bands at 12 k-points): 7 s on 16 vCPUs (AMD EPYC).", "Together these used 18 vCPU-minutes."]}}